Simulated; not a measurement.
{"formula": "Co2ScSnO6", "space_group": "R3", "property": "electric field gradients and quadrupole couplings", "method": {"name": "r²SCAN+U (U = 2.3 eV on Co)", "program": "dft", "known_error": "In our tests on 74 crystals, none a known magnet or with a U, 83 quadrupole couplings lay typically 10% from the measured ones, but small ones can be far off, and in four salts with nearly degenerate d orbitals Fe's Mössbauer splittings were mostly 1.6 to 3 times too large."}, "notes": ["The gradients are for atoms at rest. Vzz is the tensor's principal value of largest size. A coupling is the size of eQVzz/h, for the isotope's tabulated quadrupole moment Q (Stone, IAEA, INDC(NDS)-0833, 2021). A site's number counts its element's sites in the structure's order.", "Spin–orbit coupling is left out, which can move the gradients at and beside Sn. In our tests it moved some heavy elements' by next to nothing, and Bi's in Bi₂Se₃ by over half.", "The gradients are those of the magnetic state, whose order, uneven filling of the orbitals or slight distortion can give a site a gradient or an asymmetry that the structure's symmetry forbids. Where it makes a site's atoms differ, the largest is given. An NQR line leaves out the hyperfine field of that order, which would split it.", "The remaining notes are on the crystal's structure and ground state.", "In our tests on oxides, the gap in r²SCAN with a U missed measured ones by 0.5 eV on average, and was about as often too wide as too narrow.", "r²SCAN+U can choose the wrong magnetic order, or give one to a crystal that really has none."], "caution": "The crystal's structure or ground state is in some doubt; see the notes after the results.", "structure": {"cell": {"a": 5.152, "c": 13.982}, "sites": [["Co", "3a", 0, 0, 0], ["Co", "3a", 0, 0, 0.4823], ["Sc", "3a", 0, 0, 0.2022], ["Sn", "3a", 0, 0, 0.691], ["O", "9b", -0.0005, 0.2922, 0.0882], ["O", "9b", 0.0069, 0.6392, 0.262]], "relaxed_in": "r²SCAN+U (U = 2.3 eV on Co)", "starting_structure": "a calculated one from the Alexandria database"}, "values": {"sites": {"Co1": {"Vzz_1e21_V_per_m2": -1.03, "asymmetry": 0.0, "isotope": "59Co", "quadrupole_coupling_size_MHz": 10.4, "highest_NQR_line_MHz": 2.23}, "Co2": {"Vzz_1e21_V_per_m2": 9.74, "asymmetry": 0.0, "isotope": "59Co", "quadrupole_coupling_size_MHz": 98.9, "highest_NQR_line_MHz": 21.2}, "Sc": {"Vzz_1e21_V_per_m2": 1.45, "asymmetry": 0.0, "Vzz_axis": "along c", "isotope": "45Sc", "quadrupole_coupling_size_MHz": 7.73, "highest_NQR_line_MHz": 1.66}, "Sn": {"Vzz_1e21_V_per_m2": 4.41, "asymmetry": 0.0}, "O1": {"Vzz_1e21_V_per_m2": -7.13, "asymmetry": 0.16, "isotope": "17O", "quadrupole_coupling_size_MHz": 4.41, "highest_NQR_line_MHz": 1.32}, "O2": {"Vzz_1e21_V_per_m2": -5.73, "asymmetry": 0.77, "isotope": "17O", "quadrupole_coupling_size_MHz": 3.55, "highest_NQR_line_MHz": 0.974}}}, "ground_state": {"method": "r²SCAN+U", "program": "dft", "energy_above_hull_meV_per_atom": 65, "magnetic_order": "ferromagnetic"}, "notes_on_the_results": {"notes": ["The remaining notes are on the crystal's structure and ground state.", "The electrons with a U may settle in several states, and this is the lowest that a search found in this cell."]}, "run_times": {"this_property": ["r²SCAN+U single point with electric field gradients (10 atoms, 8×8×8 k-mesh, spin-polarised): 31 s on 16 vCPUs (AMD EPYC)."]}}